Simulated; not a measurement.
{"formula": "YScS2", "space_group": "R-3m", "property": "Bader charges", "method": {"name": "r²SCAN, with Bader's analysis of the density", "program": "our DFT code", "known_error": "In our tests on over 100 crystals, our DFT code's and VASP's mean charges of an element differed by 0.01 e in the median, and by about 0.3 e at most, in perchlorates, where our DFT code's match a calculation with all the electrons."}, "notes": ["A Bader charge is not an oxidation state: in a salt it's usually smaller, and in an alloy it also counts how the atoms share the space.", "Our own script averages the atoms' charges, and gives any maximum of the density on a bond between two like atoms of a non-metal or metalloid to those atoms.", "Electrons between the atoms, as in an electride, count as an atom's unless the density has a maximum there."], "values": {"mean_charges_e": {"Y": 1.72, "Sc": 1.63, "S": -1.67}, "mean_basin_volumes_Å3": {"Y": 15.0, "Sc": 11.0, "S": 25.7}}, "structure": {"cell": {"a": 3.796, "c": 18.624}, "sites": [["Y", "3a", 0, 0, 0], ["Sc", "3b", 0, 0, 0.5], ["S", "6c", 0, 0, 0.2446]], "relaxed_in": "r²SCAN", "starting_structure": "a calculated one from the Materials Project"}, "ground_state": {"method": "r²SCAN", "program": "our DFT code", "energy_above_hull_meV_per_atom": 21, "magnetic_order": "none"}, "run_times": {"this_property": ["Our DFT code, r²SCAN single point with Bader charges (4 atoms, 2,916 k-points): 13 s on 4 vCPUs (AMD EPYC)."]}}